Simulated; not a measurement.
{"formula": "HfSnSi2O7", "space_group": "C2", "property": "Raman spectrum", "method": {"name": "harmonic modes at Γ, from force constants, Born charges and Raman tensors by perturbation theory in r²SCAN, with Placzek's formula for a powder's areas at 532 nm and 300 K, off resonance", "program": "The DFT code, with our own scripts for the modes, their symmetries and their areas", "known_error": "In our tests on 40 insulators, half of 110 measured Raman lines were met within 1.4%, and nine in ten within 7%; the line of largest area was the one that is measured strongest in 8 of 10 crystals (whose spectra we took from memory), and no efficiency was set against a measured one."}, "notes": ["Strongest means of largest area. Widths aren't calculated, and a narrow line may stand taller.", "Only a few kinds of bond are examined in naming a mode's motion, so it may also stretch others.", "Stability away from Γ wasn't calculated.", "The values leave out spin–orbit coupling.", "The remaining notes are on the crystal's structure and ground state.", "The gap in r²SCAN is typically 20 to 30% too narrow, by our tests."], "caution": "Some of these results are doubtful; see the notes after them.", "structure": {"cell": {"a": 7.013, "b": 8.667, "c": 4.661, "beta": 100.49}, "sites": [["Hf", "2a", 0, 0, 0], ["Sn", "2a", 0, 0.3931, 0], ["Si", "4c", 0.2111, 0.6812, 0.428], ["O", "2b", 0, 0.6268, 0.5], ["O", "4c", 0.1373, 0.1926, 0.2632], ["O", "4c", 0.1808, 0.8404, 0.2381], ["O", "4c", 0.2081, 0.0447, 0.7575]], "relaxed_in": "r²SCAN", "starting_structure": "a calculated one from the Open Quantum Materials Database"}, "values": {"lines_allowed_by_symmetry": 30, "strongest_line_cm-1": 184, "strongest_line_percent_of_area": 16, "strongest_line_efficiency_1e-9_per_cm_per_sr": 63, "total_efficiency_1e-9_per_cm_per_sr": 400, "lines": [{"frequency_cm-1": 45, "symmetry": "B", "area_percent_of_strongest": null, "kinetic_energy_and_motion": "Sn 66%, O 22%"}, {"frequency_cm-1": 75, "symmetry": "B", "area_percent_of_strongest": 38, "kinetic_energy_and_motion": "Sn 47%, O 26%, Hf 25%"}, {"frequency_cm-1": 131, "symmetry": "B", "area_percent_of_strongest": 34, "kinetic_energy_and_motion": "O 70%, Sn 25%"}, {"frequency_cm-1": 141, "symmetry": "A", "area_percent_of_strongest": 37, "kinetic_energy_and_motion": "Sn 47%, O 25%, Hf 23%"}, {"frequency_cm-1": 155, "symmetry": "A", "area_percent_of_strongest": 93, "kinetic_energy_and_motion": "O 70%, Sn 21%"}, {"frequency_cm-1": 184, "symmetry": "A", "area_percent_of_strongest": 100, "kinetic_energy_and_motion": "O 89%"}, {"frequency_cm-1": 192, "symmetry": "B", "area_percent_of_strongest": 31, "kinetic_energy_and_motion": "O 45%, Hf 30%, Si 21%"}, {"frequency_cm-1": 213, "symmetry": "A", "area_percent_of_strongest": 21, "kinetic_energy_and_motion": "O 64%, Hf 29%"}, {"frequency_cm-1": 221, "symmetry": "B", "area_percent_of_strongest": 8, "kinetic_energy_and_motion": "O 81%; turns Si₂O₇ groups"}, {"frequency_cm-1": 241, "symmetry": "B", "area_percent_of_strongest": 3, "kinetic_energy_and_motion": "O 58%, Hf 32%"}, {"frequency_cm-1": 295, "symmetry": "B", "area_percent_of_strongest": 32, "kinetic_energy_and_motion": "O 89%; turns Si₂O₇ groups"}, {"frequency_cm-1": 302, "symmetry": "A", "area_percent_of_strongest": 10, "kinetic_energy_and_motion": "O 88%; bends Si₂O₇ groups"}, {"frequency_cm-1": 361, "symmetry": "A", "area_percent_of_strongest": 9, "kinetic_energy_and_motion": "O 88%; bends Si₂O₇ groups"}, {"frequency_cm-1": 368, "symmetry": "B", "area_percent_of_strongest": 4, "kinetic_energy_and_motion": "O 92%; bends Si₂O₇ groups"}, {"frequency_cm-1": 401, "symmetry": "B", "area_percent_of_strongest": 18, "kinetic_energy_and_motion": "O 93%; bends Si₂O₇ groups"}, {"frequency_cm-1": 412, "symmetry": "B", "area_percent_of_strongest": 2, "kinetic_energy_and_motion": "O 57%, Si 42%; bends Si₂O₇ groups"}, {"frequency_cm-1": 419, "symmetry": "A", "area_percent_of_strongest": 19, "kinetic_energy_and_motion": "O 97%; bends Si₂O₇ groups"}, {"frequency_cm-1": 460, "symmetry": "A", "area_percent_of_strongest": 3, "kinetic_energy_and_motion": "O 68%, Si 31%; bends Si₂O₇ groups"}, {"frequency_cm-1": 486, "symmetry": "B", "area_percent_of_strongest": 1, "kinetic_energy_and_motion": "O 62%, Si 34%; bends Si₂O₇ groups"}, {"frequency_cm-1": 520, "symmetry": "A", "area_percent_of_strongest": 65, "kinetic_energy_and_motion": "O 77%, Si 22%; bends Si₂O₇ groups"}, {"frequency_cm-1": 536, "symmetry": "A", "area_percent_of_strongest": 3, "kinetic_energy_and_motion": "O 68%, Si 30%; bends Si₂O₇ groups"}, {"frequency_cm-1": 546, "symmetry": "B", "area_percent_of_strongest": 2, "kinetic_energy_and_motion": "O 63%, Si 32%; bends Si₂O₇ groups"}, {"frequency_cm-1": 663, "symmetry": "A", "area_percent_of_strongest": 14, "kinetic_energy_and_motion": "Si 69%, O 31%; stretches Si–O symmetrically"}, {"frequency_cm-1": 861, "symmetry": "B", "area_percent_of_strongest": 3, "kinetic_energy_and_motion": "O 85%, Si 15%; stretches Si–O"}, {"frequency_cm-1": 872, "symmetry": "B", "area_percent_of_strongest": 5, "kinetic_energy_and_motion": "O 62%, Si 38%; stretches Si–O antisymmetrically"}, {"frequency_cm-1": 882, "symmetry": "A", "area_percent_of_strongest": 22, "kinetic_energy_and_motion": "O 67%, Si 33%; stretches Si–O antisymmetrically"}, {"frequency_cm-1": 898, "symmetry": "B", "area_percent_of_strongest": 23, "kinetic_energy_and_motion": "O 60%, Si 40%; stretches Si–O antisymmetrically"}, {"frequency_cm-1": 902, "symmetry": "A", "area_percent_of_strongest": 21, "kinetic_energy_and_motion": "O 61%, Si 39%; stretches Si–O antisymmetrically"}, {"frequency_cm-1": 968, "symmetry": "A", "area_percent_of_strongest": 12, "kinetic_energy_and_motion": "O 83%, Si 17%; stretches Si–O"}, {"frequency_cm-1": 1022, "symmetry": "B", "area_percent_of_strongest": "<1", "kinetic_energy_and_motion": "O 86%; stretches Si–O antisymmetrically"}], "optical_modes_by_where_symmetry_allows_them": {"Raman and infrared": "14A + 16B"}, "mean_electronic_permittivity": 3.82}, "ground_state": {"method": "r²SCAN", "program": "dft", "energy_above_hull_meV_per_atom": 97, "magnetic_order": "none"}, "notes_on_the_results": {"notes": ["Its lines under 50 cm⁻¹ aren't counted among the strongest, in the shares or in the efficiencies. They lie close to the laser's own line, and their areas go nearly as the inverse square of an unsure frequency. As calculated, and in percent of the strongest line above 50 cm⁻¹, the area is 63 at 45 cm⁻¹.", "The line at 155 cm⁻¹ is 93% as strong as the strongest, so a small error could make them change places.", "In the vibration at 184 cm⁻¹, with the largest move of an atom taken as 0.1 Å, the first-order changes of length include −0.01 to +0.02 Å for Hf–O (2.04 to 2.19 Å long, and changing most at 2.19) and −0.06 to +0.09 Å for Sn–O (2.24 to 2.52 Å long, and changing most at 2.52).", "For the three strongest lines above 50 cm⁻¹, the sites with at least 15% of the kinetic energy are: O2 (41%) and O4 (33%) in the A line at 184 cm⁻¹; O3 (30%), O1 (28%) and Sn (21%) in the A line at 155 cm⁻¹; O4 (45%) and Si (22%) in the A line at 520 cm⁻¹. An element's sites are numbered in the structure's order.", "Polar modes are given at their transverse frequencies, with only the Raman area that is scattered within about 15 cm⁻¹ of those. Their longitudinal and oblique waves scatter at other frequencies, up to 1078 cm⁻¹, and are left out of the lines, the total and the shares."]}, "run_times": {"this_property": ["r²SCAN DFPT Γ-point phonons, permittivity and Born charges with their ground state (11 atoms, 75 k-points, further k-points of its own for the field's response): 23 s on 16 vCPUs (AMD EPYC).", "r²SCAN DFPT Raman tensors and χ⁽²⁾ with their ground state (11 atoms, 36 k-points, 80-point k-mesh for the density and further k-points of its own for the field's response): 56 s on 16 vCPUs (AMD EPYC).", "Together these used 21 vCPU-minutes."]}}